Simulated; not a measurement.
{"fragment": "H", "formula": "H", "covered_by": "O*, 23 in the cell, or 17.0 a nm²", "face": "Mo₃Si(110)", "about": "Part of a network of reactions for the thermal atomic layer deposition of Mo3Si on itself. The slab was cut from the crystal at rev-vdW-DF2's lattice (a = 4.891 Å), and is 6.7 Å thick, with its lowest 44% of atoms held and Si outermost. In rev-vdW-DF2 it had the lowest surface energy of 15 endings of 5 low-index faces that aren't polar, each in its smallest cell, at chemical potentials midway between those of the film's equilibria with its two neighbouring solids. In rev-vdW-DF2's tests of this slab with Cl, CO and an adatom, a finer k-mesh than the energies' moved an energy of adsorption by up to 0.008 eV (0.5%), a wider cell (where the site was the same) by 0.005 eV (0.3%), and more held layers by 0.05 eV (3.1%), where the percentages are of those energies' mean size.", "method": "Plane-wave PAW DFT in our DFT code. rev-vdW-DF2 made the structures and vibrations, from starts that learned potentials proposed, and r²SCAN+rVV10, optB88-vdW and RPBE are single points on those structures. optB88-vdW is close kin to rev-vdW-DF2, so their agreement shows little. RPBE has no dispersion, so it binds large fragments too weakly, to the slab and to each other. A star marks what is adsorbed. Energies are electronic, with no zero-point energy unless they say so. PET-MAD ran with D3 dispersion. The slab is Mo48Si24, with its lowest 32 atoms held, in a cell of 1.35 nm² by 22.5 Å, with a dipole correction. Its k-mesh is 2×2 shifted for structures and 3×3 shifted for energies, which are extrapolated from a Gaussian smearing of 0.2 eV. Each energy had a search for lower electronic states. rev-vdW-DF2's also tested for a magnet, and the other methods have spin only where it found one. In a bond or a structure the slab's atoms are marked (s) and the layer's (l), and z is from the slab's highest atom under the layer alone. Atoms count as bonded within 1.22 times the sum of their covalent radii plus 0.1 Å, and hollows of different stacking aren't told apart. Wavenumbers are with the slab held still, so by the reduced mass the stretch of a bond to one of its atoms is too low, by up to about half where that atom is much the lighter. The layer is held still too, so the stretch of a heavy atom's bond to one of its light atoms can be several times too low. The layer's copies are spectators, and whatever the equation names is added to them. Every structure has that same count, which stay whole on the slab but are arranged anew, and its energy is taken against the layer alone, as its own search arranged it, which needn't be the lowest way. What is added can squeeze the spectators into the rest of a small cell, which can cost more than on a wide face at this coverage. Only a metal atom that is added, bare or in a complex, may bond to spectators, and not if one of its ligands is their like. Any other bond to one counts as another species, and so as another step. Whether such a layer would form, or last at a process's temperature, isn't tested here.", "the_layer_alone_in_rev-vdW-DF2": {"copies_by_their_bonds": {"O to 2 Mo and 1 Si": 15, "O to 1 Mo and 1 Si": 3, "O to 2 Si": 2, "O to 1 Mo and 2 Si": 1, "O to 4 Mo and 1 Si": 1, "O to 3 Mo and 1 Si": 1}, "copies_under_a_slab_atom": 3, "it_rebuilds_the_face": "It moves atoms of the slab by up to about 1.2 Å."}, "known_errors": ["Against 9 binding energies of H, O and small molecules on Ru, Rh and Ir, derived from measurements, the mean absolute error was 0.33 eV (29% of the mean size) in rev-vdW-DF2, 0.49 (43%) in r²SCAN+rVV10, 0.33 (29%) in optB88-vdW and 0.29 (25%) in RPBE. In rev-vdW-DF2, all of them were too strong. RPBE's error is mostly that of NH₃ and two alkanes, which it binds too weakly or not at all. In rev-vdW-DF2, 7 differences between them of over 0.2 eV (0.61 on average) were 25% off, and 100% had the right sign. So rev-vdW-DF2 missed our pass mark (0.2 eV and 25%, with differences under 50% off and 85% right in sign). Trends between faces are barely tested. No measured case had a halogen, a precursor or a large ligand, or was on Mo or a compound.", "That check is of clean faces. Among spectators only two values were checked, water's binding among O on Ru and CO's barrier to burning among O on Rh (with 0.44 of a layer, against the measured 0.5), and the mean absolute error was 0.18 eV (20% of the mean size) in rev-vdW-DF2, 0.33 (37%) in r²SCAN+rVV10, 0.18 (21%) in optB88-vdW and 0.27 (30%) in RPBE. These are too few for a pass.", "A lower arrangement may exist. A fragment that is no step's reactant has seldom had such a start.", "Of 161 random states and tops on covered faces, a search twice as long from another seed found one lower by over 0.1 eV for 29 (18%), by 1.12 eV at most, and only a higher one for 25. It found one for 1 of the 2 that had none.", "In 14 random cases with no spin in the narrower cells, VASP's r²SCAN+rVV10 gave the saddles' heights over their two ends within 0.008 eV of this program's on average (1.0% of their mean size), and 0.04 eV at worst."], "search": "The learned potential PET-MAD relaxed 120 starts, and then 64 changes to the lowest. Some were set aside, as two spectators came within bonding distance (25 starts); one of the slab's atoms left its site (23 starts); it bonded to a spectator (17 starts). Another learned potential relaxed the lowest again. DFT relaxed 3 of the proposed structures.", "reaction": "0.5 H2(g) → H*", "its_energy_eV": {"covered": {"r²SCAN+rVV10": -2.03, "RPBE": -1.62, "signs": "agree"}, "clean": {"rev-vdW-DF2": -0.09, "r²SCAN+rVV10": -0.14, "optB88-vdW": -0.02, "RPBE": 0.07}}, "rise_from_the_clean_face_eV": {"r²SCAN+rVV10": -1.89, "optB88-vdW": -1.62, "RPBE": -1.69, "signs": "agree"}, "in_rev-vdW-DF2": {"bonded": "H to 1 Si", "bonded_on_the_clean_face": "H to 3 Mo", "bonds_to_the_slab_Å": {"H1–Si(s)": [1.47]}, "bader_charge_e": -0.62, "work_function_eV": {"the_layer_alone": 6.13, "with_it": 5.86}, "wavenumbers_cm-1": "696 754 2236", "to_the_nearest_spectators_Å": ["H1–O(l) 2.59", "H1–O(l) 2.62", "H1–O(l) 2.65"], "structure_Å": "H1 0.00 0.00 1.87; Si(s) -0.16 -0.61 0.54; O(l) -1.76 -0.85 0.17; O(l) 0.74 0.06 -0.65; O(l) 0.50 -2.17 0.43"}, "notes_on_the_results": {"doubts": ["H*, with the layer, moves an atom of the slab by about 1.78 Å, so it doesn't simply lie on the face as that was cut."]}, "run_times": ["a search for a fragment's layers with the learned potential PET-MAD (104 atoms): 3,660 s on 16 vCPUs (AMD EPYC).", "anneals by molecular dynamics, and relaxations with a learned potential, and not DFT (95 atoms): 125 s on one shared H100.", "relaxations with a learned potential, and not DFT, 2 runs (95 to 96 atoms): 3 s each on one shared H100.", "rev-vdW-DF2 relaxation of a slab in our DFT code, 8 runs (95 to 96 atoms): 100 to 177 s each on 16 vCPUs (AMD EPYC, Intel Xeon).", "rev-vdW-DF2 single point on a slab in our DFT code, with a search for lower electronic states, 5 runs (95 to 96 atoms): 84 to 506 s each on 16 vCPUs (AMD EPYC, Intel Xeon).", "a search for a fragment's poses with the learned potential PET-MAD (73 atoms): 51 s on 16 vCPUs (AMD EPYC).", "a search for a fragment's poses among spectators with the learned potential PET-MAD (96 atoms): 1,088 s on 16 vCPUs (Intel Xeon).", "r²SCAN+rVV10 single point on a slab in our DFT code, with a search for lower electronic states, 3 runs (95 to 96 atoms): 338 to 372 s each on 16 vCPUs (AMD EPYC, Intel Xeon).", "optB88-vdW single point on a slab in our DFT code, with a search for lower electronic states, 3 runs (95 to 96 atoms): 55 to 86 s each on 16 vCPUs (AMD EPYC, Intel Xeon).", "RPBE single point on a slab in our DFT code, with a search for lower electronic states, 3 runs (95 to 96 atoms): 33 to 60 s each on 16 vCPUs (AMD EPYC, Intel Xeon).", "rev-vdW-DF2 force constants of an adsorbate by finite differences in our DFT code (96 atoms): 250 s on 16 vCPUs (Intel Xeon)."]}